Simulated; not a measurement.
{"formula": "SrMgGa2Si", "space_group": "Imm2", "property": "relaxed structure and formation energy", "method": {"name": "r²SCAN", "program": "dft", "known_error": "On alloys and other crystals with few anions or none in our tests, it missed measured formation enthalpies by 0.05 eV per atom and volumes by 1.5% on average. Its competing phases and elements may have used any of our builds. Put on one zero, their energies agreed within 0.13 meV per atom in nine of ten, but about one magnetic run in fifty ended in another state."}, "notes": ["A learned potential took the relaxation's first steps, and DFT finished it. No distortion of lower symmetry was looked for, except any that an order of spins or orbitals brings, so the crystal may be unstable against one.", "The hull is built from a list of measured and predicted phases of these elements, in the same method. Most of those were relaxed by a learned potential and then loosely by DFT, which in a few left the potential's cell as it was.", "The states at the Fermi level are averaged over about 0.1 eV.", "A label such as Ga1 counts that element's sites, in the structure's order.", "The formation energy is relative to fcc Sr (ferromagnetic in r²SCAN, unlike the real metal; the moments lower that metal by about 8 meV per Sr atom), hcp Mg, α-Ga and diamond Si.", "Our list of phases has no other structure of this formula, so none was compared."], "values": {"formation_energy_eV_per_atom": -0.386, "energy_above_hull_meV_per_atom": 62, "cohesive_energy_eV_per_atom": 3.16, "band_gap_eV": 0.0, "states_at_fermi_level_per_eV_per_atom": 0.26, "unenhanced_sommerfeld_coefficient_mJ_per_K2_per_mol_of_atoms": 0.61, "density_g_per_cm3": 4.31, "volume_Å3_per_atom": 21.55, "magnetic_order": "none", "dimensions_of_bonding": 3, "is_polar": true, "nearest_neighbours_Å": {"Ga–Si": 2.46, "Ga–Ga": 2.66, "Mg–Si": 2.68, "Sr–Si": 3.35}, "neighbours": {"Sr": "4 Si at 3.35 Å, 8 Ga (4 at 3.38, 2 at 3.51 and 2 at 3.54 Å) and 4 Mg (2 at 3.49 and 2 at 3.56 Å)", "Mg": "2 Si at 2.68 Å, 6 Ga (2 at 2.69 and 4 at 3.13 Å) and 4 Sr (2 at 3.49 and 2 at 3.56 Å)", "Ga1": "1 Si at 2.46 Å, 2 Ga at 2.66 Å, 2 Mg at 2.69 Å and 4 Sr at 3.38 Å", "Ga2": "2 Ga at 2.66 Å, 2 Si at 2.71 Å, 4 Mg at 3.13 Å and 4 Sr (2 at 3.51 and 2 at 3.54 Å) [distorted cuboctahedron]", "Si": "3 Ga (1 at 2.46 and 2 at 2.71 Å), 2 Mg at 2.68 Å and 4 Sr at 3.35 Å"}, "lowest_mixture_of_other_formulas": [{"formula": "Sr2Ga3Si", "space_group": "Fmmm", "share_of_atoms": 0.48, "formation_energy_eV_per_atom": -0.607, "structure_is_from": "OQMD"}, {"formula": "Mg2Si", "space_group": "Fm-3m", "share_of_atoms": 0.3, "formation_energy_eV_per_atom": -0.204, "structure_is_from": "the Materials Project"}, {"formula": "SrGa4", "space_group": "I4/mmm", "share_of_atoms": 0.2, "formation_energy_eV_per_atom": -0.479, "structure_is_from": "the Materials Project"}, {"formula": "Si", "share_of_atoms": 0.02}], "energy_above_that_mixture_meV_per_atom": 62}, "structure": {"cell": {"a": 4.423, "b": 4.439, "c": 10.973}, "sites": [["Sr", "2a", 0, 0, 0], ["Mg", "2b", 0, 0.5, 0.2456], ["Ga", "2a", 0, 0, 0.3834], ["Ga", "2b", 0, 0.5, 0.749], ["Si", "2a", 0, 0, 0.6074]], "relaxed_in": "r²SCAN", "before_relaxation": {"source": "a calculated one from the Alexandria database", "space_group": "Imm2", "cell": {"a": 4.454, "b": 4.469, "c": 11.105}, "sites": [["Sr", "2a", 0, 0, 0], ["Mg", "2b", 0, 0.5, 0.2453], ["Ga", "2a", 0, 0, 0.3838], ["Ga", "2b", 0, 0.5, 0.7465], ["Si", "2a", 0, 0, 0.6077]]}}, "notes_on_the_results": {"notes": ["No moments survive from a start with parallel spins.", "It has no gap, as the valence and conduction bands overlap, by at least 0.58 eV."]}, "run_times": {"relaxation_and_ground_state": ["The learned potential PET-MAD, first guess at the structure, which DFT may not use (5 atoms): 11 s on 4 vCPUs (AMD EPYC).", "r²SCAN single point, 4 runs (5 atoms): from 5 s (288 k-points, light settings) to 15 s (864 k-points) on 4 vCPUs (AMD EPYC), summing to 40 s.", "r²SCAN relaxation (5 atoms, 432 k-points, 6 steps): 19 s on 4 vCPUs (AMD EPYC).", "r²SCAN relaxation (5 atoms, 864 k-points, 4 steps): 12 s on 16 vCPUs (AMD EPYC).", "r²SCAN single point with band energies, 2 runs (5 atoms, 400 k-points): 10 s (bands at 37 k-points) and 21 s (bands at 327 k-points) on 4 vCPUs (AMD EPYC).", "r²SCAN single point with band energies (5 atoms, 400 k-points, bands at 1,131 k-points): 23 s on 16 vCPUs (AMD EPYC).", "Together these used 16 vCPU-minutes."]}}